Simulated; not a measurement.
{"formula": "Lu2GeO5", "space_group": "C2/c", "property": "band gap under pressure", "method": {"name": "r²SCAN, from cells of slightly less and more volume with the shape and atoms relaxed, at 0 K", "program": "dft", "known_error": "In our tests of r²SCAN on nine mostly stiff crystals without moments, the gap's dE/d ln V was on average 1.0 eV from the measured one and its dE/dP 7 meV per GPa, though a soft crystal's error per GPa can be many times that."}, "notes": ["The remaining notes are on the crystal's structure and ground state.", "The gap in r²SCAN is typically 20 to 30% too narrow, by our tests."], "caution": "Some of these results are doubtful; see the notes after them.", "values": {"gap_slope_with_pressure_meV_per_GPa": null, "gap_slope_with_log_volume_eV": null, "least_direct_gap_slope_with_log_volume_eV": null, "hydrostatic_bulk_modulus_GPa": 76.5}, "structure": {"cell": {"a": 14.686, "b": 6.734, "c": 10.281, "beta": 121.82}, "sites": [["Lu", "8f", 0.0361, 0.2416, 0.4676], ["Lu", "8f", 0.137, 0.1271, 0.8389], ["Ge", "8f", 0.1857, 0.4035, 0.3081], ["O", "8f", 0.0166, 0.0987, 0.8973], ["O", "8f", 0.0834, 0.4889, 0.1299], ["O", "8f", 0.118, 0.2001, 0.3286], ["O", "8f", 0.1946, 0.1577, 0.6775], ["O", "8f", 0.2054, 0.4227, 0.9459]], "relaxed_in": "r²SCAN", "starting_structure": "a calculated one from the Materials Project"}, "ground_state": {"method": "r²SCAN", "program": "dft", "energy_above_hull_meV_per_atom": 19, "band_gap_eV": 4.32, "magnetic_order": "none"}, "notes_on_the_results": {"notes": ["With 2% less and more volume (steps of 0.02 in ln V), and the shape and atoms relaxed, the pressure changes by +1.63 and −1.43 GPa, which is a bulk modulus of 76.5 GPa. Each 1% of volume changes a by −0.02%, b by 0.36% and c by 0.55%, and the angles too.", "The r²SCAN gap changes by +26 meV when squeezed and by −47 meV when stretched. Those make no single slope. The squeezed side alone gives a dE/d ln V of −1.32 eV and the stretched side −2.34, and neither counts as a result.", "The least direct gap changes by +28 meV when squeezed and by −47 meV when stretched. Those make no single slope. The squeezed side alone gives a dE/d ln V of −1.40 eV and the stretched side −2.34, and neither counts as a result.", "The remaining notes are on the crystal's structure and ground state.", "Another structure of this formula, one from the Materials Project in space group P2_1/c, lies 6 meV per atom below the crystal."]}, "run_times": {"this_property": ["r²SCAN relaxation in a fixed cell, 9 runs (32 atoms, 108 k-points): from 34 s (2 steps) to 82 s (6 steps) on 16 vCPUs (AMD EPYC), summing to 8.0 min.", "r²SCAN single point with band energies, 3 runs (32 atoms, 30 k-points, bands at 28 k-points): 15 to 57 s each on 16 vCPUs, summing to 88 s.", "Together these used 2.5 vCPU-hours."]}}